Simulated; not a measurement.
{"step": "Ti(NH2)(Cp)* → TiCp(NH)* + H*", "abbreviations": {"Cp": "cyclopentadienyl, C5H5"}, "face": "TiN(100)", "about": "Part of a network of reactions for the thermal atomic layer deposition of TiN on itself. The slab was cut from the crystal at rev-vdW-DF2's lattice (a = 4.230 Å), and is 6.4 Å thick, with its lowest 50% of atoms held and N and Ti outermost. In rev-vdW-DF2 it had the lowest surface energy of 6 endings with the film's own formula, of 6 low-index faces that aren't polar, each in its smallest cell. In rev-vdW-DF2's tests of this slab with Cl, CO and an adatom, a finer k-mesh than the energies' moved an energy of adsorption by up to 0.03 eV (1.4%), a wider cell (where the site was the same) by 0.010 eV (0.5%), and more held layers by 0.12 eV (6.2%), where the percentages are of those energies' mean size. Its low work function can bring the program's warning of density in the vacuum, but 7.5 Å more vacuum moved the energies of NH₃, NH₂ and Br by under 0.001 eV (0.1% of their binding). Vibrations are taken on a rigid slab, so by the reduced mass the stretch of a bond to one of its N, other than H's, can be a quarter or more too low.", "method": "Plane-wave PAW DFT in our DFT code. rev-vdW-DF2 made the structures and vibrations, from starts that learned potentials proposed, and r²SCAN+rVV10, optB88-vdW and RPBE are single points on those structures. optB88-vdW is close kin to rev-vdW-DF2, so their agreement shows little, and RPBE has no dispersion, so it binds large fragments too weakly. A star marks what is adsorbed. Each fragment is alone in its cell on a clean face, where a film that grows is crowded and rough. Energies are electronic, with no zero-point energy unless they say so. The slab is Ti48N48, with its lowest 48 atoms held, in a cell of 1.07 nm² by 25 Å, with a dipole correction. Its k-mesh is 2×2 shifted for structures and 3×3 for energies, which are extrapolated from a Gaussian smearing of 0.2 eV. Each energy had a search for lower electronic states. rev-vdW-DF2's also tested for a magnet, and the other methods have spin only where it found one. Wavenumbers are with the slab held still, so by the reduced mass the stretch of a bond to one of its atoms is too low, by up to about half where that atom is much the lighter. Reactants and products are each at their lowest found, and apart, from runs that aren't among those timed here. Atoms count as bonded within 1.22 times the sum of their covalent radii plus 0.1 Å, and hollows of different stacking aren't told apart.", "search": "The learned potential PET-MAD began 18 scans and 40 guesses with the bonds half made, and refined the lowest, which it also tried at 24 other places. Another learned potential climbed from 32 copies of the lowest tops. DFT tried 1 of the lowest paths, and a lower one may exist. Moves between sites and conformers are taken to be faster than the step. One calculator jumped between all these structures, which is the likely cause of any warning on its trajectory's energy.", "known_errors": ["Against 15 barriers of small molecules on Ru, Rh, Ir and NiAl, derived from measurements (three are those of functionals that match molecular beams, one of them RPBE), the mean absolute error was 0.41 eV (46% of the mean size) in rev-vdW-DF2, 0.50 (55%) in r²SCAN+rVV10, 0.35 (39%) in optB88-vdW and 0.16 (18%) in RPBE. On average rev-vdW-DF2 put the 7 from the gas 0.56 eV (77%) too low, the 5 splittings on the surface 0.29 eV (31%) too low and the 3 recombinations 0.28 eV (22%) too high. In rev-vdW-DF2, 29 differences between them of over 0.2 eV (0.87 on average) were 58% off, and 86% had the right sign. So rev-vdW-DF2 missed our pass mark (0.2 eV and 25%, with differences under 50% off and 85% right in sign). RPBE met it. Trends between faces are barely tested. No measured case had a halogen, a precursor or a large ligand, or was on Mo or a silicide.", "In all 26 whole reactions that were checked against tabulated enthalpies (of metal halides, carbonyls and RuO₄), all four methods put the way from the gaseous precursor to the film too far uphill, by a mean 1.6 to 1.9 eV a molecule (47% to 57% of the mean size). Their spread doesn't show this error, and how it's shared among the steps is unknown.", "A random 162 steps were searched again on PET-MAD alone, about three times as hard and from another seed. In rev-vdW-DF2 its top was over 0.1 eV lower (about 14% of a typical barrier) in 24, and that much higher in 11. Only 10 of the lower ones were converged saddles that lead to the products, and those were at most 0.5 eV lower.", "As a test of the program alone, VASP made r²SCAN+rVV10 single points on the same structures for 1099 steps of smaller fragments without spin. Its barriers differed from our DFT code's by a mean 0.004 eV (0.6% of their mean size), and by at most 0.03."], "outcome": "The top is a saddle that was converged on DFT's forces, with a negative curvature along its mode. DFT relaxations from its two sides gave the structures before and after it. Those could stop at 0.05 eV/Å, so either may be a shelf and no true minimum.", "top_above_the_reactants_eV": {"rev-vdW-DF2": 1.06, "r²SCAN+rVV10": 1.08, "optB88-vdW": 1.12, "RPBE": 1.08, "range": "0.06 eV, 6% of their mean size (0.06 eV without RPBE)"}, "reaction_energy_eV": {"rev-vdW-DF2": 0.64, "r²SCAN+rVV10": 0.44, "optB88-vdW": 0.54, "RPBE": 0.46, "range": "0.20 eV, 38% of their mean size (0.20 eV without RPBE)", "signs": "agree"}, "rates": {"about": "By transition-state theory, at kT/h over the highest in free energy of the top and the two sides, with no tunnelling, diffusion or count of equivalent paths. Where two fragments meet, a constant is per site, and is to be multiplied by both coverages. The adsorbate's atoms vibrate harmonically on a rigid slab, with imaginary modes and those under 50 cm⁻¹ raised to that, which understates the entropy of what is loosely bound.", "°C": [200, 300, 400], "forward": {"rev-vdW-DF2_zero_point_change_to_the_top_eV": -0.15, "rev-vdW-DF2_prefactor_over_the_top_at_300_°C_per_s": "4.8e+12", "log10_rate_constant_per_s": {"rev-vdW-DF2": [3.0, 4.7, 5.9], "r²SCAN+rVV10": [2.8, 4.5, 5.8], "optB88-vdW": [2.3, 4.1, 5.4], "RPBE": [2.8, 4.5, 5.8], "range": [0.7, 0.6, 0.5], "range_without_RPBE": [0.7, 0.6, 0.5]}}, "backward": {"rev-vdW-DF2_zero_point_change_to_the_top_eV": 0.01, "rev-vdW-DF2_prefactor_over_the_top_at_300_°C_per_s": "3.3e+12", "log10_rate_constant_per_s": {"rev-vdW-DF2": [7.9, 8.7, 9.3], "r²SCAN+rVV10": [5.6, 6.8, 7.7], "optB88-vdW": [6.2, 7.3, 8.1], "RPBE": [5.9, 7.0, 7.8], "range": [2.3, 1.9, 1.6], "range_without_RPBE": [2.3, 1.9, 1.6]}}}, "in_rev-vdW-DF2": {"apart": {"Ti(NH2)(Cp)*": "Ti to 1 N and 4 Ti; N to 1 Ti", "TiCp(NH)*": "Ti to 1 N and 4 Ti; N to 1 Ti", "H*": "H to 1 Ti"}, "along_the_path": {"before": {"eV_against_the_top_on_the_structures_mesh": -1.05, "parting_N12–H14_Å": 1.02, "bonded": "Ti to 1 N and 4 Ti; N to 1 Ti"}, "top": {"eV_against_the_top_on_the_structures_mesh": 0.0, "parting_N12–H14_Å": 1.4, "bonded": "Ti to 1 N and 4 Ti; N to 1 Ti; H to 1 N and 1 Ti"}, "after": {"eV_against_the_top_on_the_structures_mesh": -0.24, "parting_N12–H14_Å": 2.03, "bonded": "Ti to 1 N and 4 Ti; N to 1 Ti; H to 1 N"}}, "at_the_top": {"bonds_to_the_slab_Å": {"Ti1–N(s)": [1.96], "Ti1–Ti(s)": [2.89, 2.96, 3.1, 3.11], "N12–Ti(s)": [2.14], "H14–N(s)": [1.27], "H14–Ti(s)": [2.08]}, "own_bonds_Å": {"Ti1–C2": 2.38, "Ti1–C4": 2.36, "C2–C4": 1.43, "Ti1–C6": 2.36, "C4–C6": 1.43, "Ti1–C8": 2.39, "C6–C8": 1.42, "Ti1–C10": 2.4, "C2–C10": 1.42, "C8–C10": 1.42, "Ti1–N12": 1.9}, "bader_charge_e": 0.19, "bader_charges_e": {"Ti1": 1.43, "C2": -0.16, "C4": -0.23, "C6": -0.16, "C8": -0.13, "C10": -0.14, "N12": -1.36}, "work_function_eV": {"clean": 3.17, "with_it": 3.3}, "d_band_centre_of_the_bonded_atoms_when_clean_eV": 0.79, "moment_of_the_cell_μB": 0.54, "largest_move_of_a_slab_atom_Å": 0.2, "wavenumbers_cm-1": "1403i 49 77 79 117 133 196 268 284 328 383 446 546 596 599 627 667 753 763 784 820 827 868 870 990 994 1034 1040 1051 1109 1237 1341 1351 1381 1410 1416 3041 3126 3136 3144 3150 3423", "structure_Å": "Ti1 0.00 0.00 1.97; C2 -1.25 -1.54 3.28; H3 -1.26 -2.60 3.06; C4 -2.15 -0.56 2.76; H5 -3.04 -0.76 2.17; C6 -1.80 0.71 3.32; H7 -2.31 1.65 3.14; C8 -0.70 0.50 4.20; H9 -0.18 1.28 4.76; C10 -0.36 -0.88 4.17; H11 0.46 -1.34 4.71; N12 1.76 0.71 2.02; H13 2.53 0.85 2.68; H14 1.64 1.81 1.16; Ti(s) -2.22 -0.56 -0.11; Ti(s) -0.59 2.03 -0.11; Ti(s) 2.09 0.16 -0.03; Ti(s) 0.33 -2.29 -0.11; N(s) -0.08 -0.13 0.02; N(s) 1.57 2.41 0.04"}}, "run_times": ["a search for a fragment's poses with the learned potential PET-MAD (110 atoms): 679 s on 16 vCPUs (AMD EPYC).", "a search for a step's saddles with the learned potential PET-MAD (110 atoms): 522 s on 16 vCPUs (AMD EPYC).", "rev-vdW-DF2 search for a saddle and its ends in our DFT code, with the learned potential PET-MAD choosing the steps (110 atoms): 1,141 s on 16 vCPUs (Intel Xeon).", "rev-vdW-DF2 relaxation of a slab in our DFT code (96 atoms): 72 s on 16 vCPUs (Intel Xeon).", "rev-vdW-DF2 single point on a slab in our DFT code, with a search for lower electronic states, 2 runs (96 atoms): 53 to 339 s each on 16 vCPUs (AMD EPYC, Intel Xeon).", "r²SCAN+rVV10 single point on a slab in our DFT code, with a search for lower electronic states (96 atoms): 141 s on 16 vCPUs (AMD EPYC).", "optB88-vdW single point on a slab in our DFT code, with a search for lower electronic states (96 atoms): 53 s on 16 vCPUs (AMD EPYC).", "RPBE single point on a slab in our DFT code, with a search for lower electronic states (96 atoms): 125 s on 16 vCPUs (Intel Xeon).", "searches for saddles and their ends with a learned potential, and not DFT (110 atoms): 31 s on one shared H100.", "rev-vdW-DF2 single point on a slab in our DFT code, with a search for lower electronic states (110 atoms): 649 s on 32 vCPUs (Intel Xeon).", "r²SCAN+rVV10 single point on a slab in our DFT code, with a search for lower electronic states (110 atoms): 602 s on 32 vCPUs (Intel Xeon).", "optB88-vdW single point on a slab in our DFT code, with a search for lower electronic states (110 atoms): 286 s on 32 vCPUs (AMD EPYC).", "RPBE single point on a slab in our DFT code, with a search for lower electronic states (110 atoms): 705 s on 32 vCPUs (Intel Xeon).", "rev-vdW-DF2 force constants of an adsorbate by finite differences in our DFT code, 3 runs (110 atoms): 668 to 1,121 s each on 16 vCPUs (AMD EPYC)."]}